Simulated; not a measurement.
{"conductor": "NiSi (MnP type)", "space_group": "Pnma (62)", "shape": "a free-standing (001) film with both faces ending in Si that, as cut, lies 0.59 Å above the next layer, of Ni", "atoms_in_the_bare_cut's_repeat": "Ni6Si6", "nominal_thickness_nm_at_r²SCAN's_lattice": 0.84, "series": ["The (001) films of NiSi (MnP type) with both faces ending in Si that, as cut, lies 0.59 Å above the next layer, of Ni"], "about": "The ballistic conductance counts the channels that are open along the current, with the atoms at rest. It's the most that this perfect periodic structure could pass, with ideal contacts, and isn't a resistivity: a real line conducts far less once it's longer than a mean free path, and roughness can scatter its surface's states most.", "method": "Plane-wave PAW DFT in VASP, in r²SCAN, PBEsol and RPBE, at 450 eV, with the datasets Si and Ni, about 15 Å of vacuum and no dipole correction. The structure is r²SCAN's, and in PBEsol and RPBE it's scaled evenly to that method's own bulk volume, without being relaxed again. The self-consistent run, which gives the work function, has a Gaussian smearing of 0.06 eV, and k-points that span 60 Å or more. In its fixed potential we took the bands and their slopes at 1038 k-points in r²SCAN, on a mesh that is 3 times as fine near the Fermi level. Our own script then continued each level linearly across its cell of that mesh, found the chemical potential at 300 K, and averaged the number of open channels over the electrons' energies. The bulk's values are calculated likewise, along the same direction. The nominal thickness is that of a layer that holds the conductor's atoms at the bulk's mean volume for an atom. The excess energy is at 0 K, over as much of the bulk crystal as its atoms make. 1 fΩ m² is 10⁻¹⁵ Ω m², and one quantum is 77.5 µS.", "structure_found_by": "It's a flat cut through the crystal. It keeps r²SCAN's bulk lattice along its plane, in the shortest repeat. PBEsol relaxed all its atoms, both as cut and from a shaken start with no symmetry. The shaken one ended no lower, to within 5 meV, so r²SCAN then relaxed the other. Longer repeats and other packings weren't searched, so it needn't be the lowest form, and a real film might reconstruct or break up. r²SCAN's relaxation has 0.1 eV of smearing, and k-points that span 40 Å or more. With those it also tried a start with parallel moments and one with mixed signs. No moment of 0.1 μB stayed that lowers the cell by 3 meV. r²SCAN's final run at that structure had no spin and a conductance along [010] of 0.615 per fΩ m². Another start ended 9 meV lower, with a largest moment of 0.06 μB and a conductance along [010] of 0.588 per fΩ m². We then relaxed it once more, from that other start, with the final run's settings, and with each stage taking the last one's density. It then lay 15 meV below the first of those two states. The results are all at this last structure, where the other methods have no spin. Another magnetic order may be lower still.", "tests": "Our sums gave free electrons' exact conductance within 1% in one, two and three dimensions, but they can miscount at a node or a small gap, usually upwards, unless the mesh there is very fine. Several metals' bulk conductances are within about 1% of those that a second code, our DFT code, gave by another method, and CoSi's and CuAl2's within 3%. A finer mesh moved most tested bulks' by at most about 1%. In seven films, of Cu, Ru, Mo, NiAl, MoP, CoSi and NbAs, a cutoff of 600 eV, 5 Å more vacuum, denser k-points or a finer mesh for the bands moved r²SCAN's conductance by at most 1.1%, its excess energy by 0.4% and its work function by 0.03 eV (0.7%). ", "lab_check": "The conductance hasn't been checked against measurements. The work functions missed our check, on 24 clean faces of ten elements, in films of 1.5 nm or more, against Derry, Kern and Worth's recommended values (as arXiv:1902.07811 quotes them). On average r²SCAN's were 0.28 eV (5.9%) off, PBEsol's 0.20 eV (4.2%) and RPBE's 0.41 eV (8.7%), mostly too low, where our mark was 5%. Their changes between faces were 38 to 43% off, against a mark of 35%, though about 89% had the right sign.", "doubts": ["Some of these results are doubtful; see the notes after them."], "results": {"r²SCAN": {"ballistic_conductance_along": {"[010]": {"in_quanta_of_2e2_over_h_per_nm_of_width": 6.38, "per_area_of_the_cross_section_per_fOhm_m2": 0.592, "the_bulk's_per_fOhm_m2": 0.566, "over_the_bulk's": 1.05, "quanta_with_the_chemical_potential_shifted_by_eV": {"-0.2": 6.47, "-0.1": 6.92, "+0.1": 6.31, "+0.2": 6.6}, "percent_in_the_up_spin": 56, "conductivity_over_the_bulk's_if_all_states_had_one_lifetime": 0.868}, "[100]": {"in_quanta_of_2e2_over_h_per_nm_of_width": 4.33, "per_area_of_the_cross_section_per_fOhm_m2": 0.401, "the_bulk's_per_fOhm_m2": 0.647, "over_the_bulk's": 0.62, "quanta_with_the_chemical_potential_shifted_by_eV": {"-0.2": 4.46, "-0.1": 4.44, "+0.1": 5.04, "+0.2": 6.25}, "percent_in_the_up_spin": 51, "conductivity_over_the_bulk's_if_all_states_had_one_lifetime": 0.362}}, "density_of_states_at_the_chemical_potential_per_eV_and_atom_of_the_conductor": 0.307, "the_bulk's_density_of_states": 0.248, "work_function_eV": 4.57, "excess_energy_eV_per_atom": 0.365, "excess_energy_per_nominal_surface_J_m2": 2.06, "moments_in_the_atoms'_spheres_muB": {"least": 0.0, "most": 0.06, "sum": 0.34}}, "PBEsol": {"lengths_scaled_by": 0.9976, "ballistic_conductance_along": {"[010]": {"in_quanta_of_2e2_over_h_per_nm_of_width": 6.97, "per_area_of_the_cross_section_per_fOhm_m2": 0.648, "the_bulk's_per_fOhm_m2": 0.577, "over_the_bulk's": 1.12, "quanta_with_the_chemical_potential_shifted_by_eV": {"-0.2": 6.44, "-0.1": 6.84, "+0.1": 7.41, "+0.2": 6.94}, "conductivity_over_the_bulk's_if_all_states_had_one_lifetime": 0.849}, "[100]": {"in_quanta_of_2e2_over_h_per_nm_of_width": 5.27, "per_area_of_the_cross_section_per_fOhm_m2": 0.49, "the_bulk's_per_fOhm_m2": 0.654, "over_the_bulk's": 0.749, "quanta_with_the_chemical_potential_shifted_by_eV": {"-0.2": 4.25, "-0.1": 4.61, "+0.1": 5.6, "+0.2": 6.59}, "conductivity_over_the_bulk's_if_all_states_had_one_lifetime": 0.379}}, "the_bulk's_density_of_states": 0.258, "work_function_eV": 4.54, "excess_energy_eV_per_atom": 0.383, "excess_energy_per_nominal_surface_J_m2": 2.17}, "RPBE": {"lengths_scaled_by": 1.0158, "ballistic_conductance_along": {"[010]": {"in_quanta_of_2e2_over_h_per_nm_of_width": 7.16, "per_area_of_the_cross_section_per_fOhm_m2": 0.654, "the_bulk's_per_fOhm_m2": 0.563, "over_the_bulk's": 1.16, "quanta_with_the_chemical_potential_shifted_by_eV": {"-0.2": 6.3, "-0.1": 6.98, "+0.1": 7.18, "+0.2": 6.87}, "conductivity_over_the_bulk's_if_all_states_had_one_lifetime": 0.854}, "[100]": {"in_quanta_of_2e2_over_h_per_nm_of_width": 5.38, "per_area_of_the_cross_section_per_fOhm_m2": 0.491, "the_bulk's_per_fOhm_m2": 0.637, "over_the_bulk's": 0.77, "quanta_with_the_chemical_potential_shifted_by_eV": {"-0.2": 4.43, "-0.1": 4.61, "+0.1": 5.23, "+0.2": 6.31}, "conductivity_over_the_bulk's_if_all_states_had_one_lifetime": 0.365}}, "the_bulk's_density_of_states": 0.276, "work_function_eV": 4.43, "excess_energy_eV_per_atom": 0.308, "excess_energy_per_nominal_surface_J_m2": 1.68}}, "agreement_on_the_conductance_per_area": {"[010]": {"range_across_methods_as_percent_of_their_mean": 10, "it_is": "above the bulk's in every method"}, "[100]": {"range_across_methods_as_percent_of_their_mean": 19, "it_is": "below the bulk's in every method"}}, "inside_the_film": {"about": "In r²SCAN. The shares of the conductance along [010] weigh each state by its projections on the atoms' spheres, which favour d orbitals.", "layers": 12, "spacings_of_the_top_layers_in_the_bulk_and_here_A": [[0.588, 0.473], [0.681, 0.613], [0.588, 0.509]], "percent_of_the_conductance_by_layer_from_the_top": [["Si", 5.2], ["Ni", 14.4], ["Ni", 11.5], ["Si", 3.1], ["Si", 2.9], ["Ni", 12.9], ["Ni", 12.9], ["Si", 2.9], ["Si", 3.1], ["Ni", 11.5], ["Ni", 14.4], ["Si", 5.2]]}, "structure_in_r²SCAN": {"repeat_A": [[3.3378, 0.0, 0.0], [0.0, 5.1166, 0.0]], "currents'_directions": {"[010]": [1.0, 0.0, 0.0], "[100]": [0.0, -1.0, 0.0]}, "atoms_A": [["Si", 2.503, -1.589, 7.692], ["Ni", 4.172, -0.103, 8.164], ["Ni", 4.172, -2.603, 8.777], ["Si", 2.503, -4.174, 9.286], ["Si", 4.172, -0.931, 10.297], ["Ni", 2.503, -2.516, 10.869], ["Ni", 2.503, 0.042, 11.531], ["Si", 4.172, -3.489, 12.103], ["Si", 2.503, -1.616, 13.114], ["Ni", 4.172, -0.045, 13.623], ["Ni", 4.172, -2.661, 14.236], ["Si", 2.503, -4.147, 14.708]]}, "notes_on_the_results": {"doubts": ["It has moments in r²SCAN, unlike the bulk in these runs. r²SCAN tends to overestimate a metal's moments, so they may be too large or spurious.", "Only r²SCAN's values are of a state with spin, as the other methods' final runs have none, which is part of their spread.", "In r²SCAN two starts ended in different states of the spins, and this is the lowest that we found."]}, "run_times": ["r²SCAN relaxation of a bulk crystal, in VASP, 2 runs (8 atoms): 88 to 351 s each on 16 vCPUs (AMD EPYC).", "r²SCAN bands of a bulk crystal, in VASP (8 atoms): 718 s on 32 vCPUs (AMD EPYC).", "PBEsol relaxation of a bulk crystal, in VASP, which ended unfinished (8 atoms): 273 s on 16 vCPUs (AMD EPYC).", "PBEsol relaxation of a bulk crystal, in VASP (8 atoms): 122 s on 16 vCPUs (AMD EPYC).", "PBEsol bands of a bulk crystal, in VASP (8 atoms): 364 s on 32 vCPUs (AMD EPYC).", "RPBE relaxation of a bulk crystal, in VASP, which ended unfinished (8 atoms): 314 s on 16 vCPUs (AMD EPYC).", "RPBE relaxation of a bulk crystal, in VASP (8 atoms): 87 s on 16 vCPUs (AMD EPYC).", "RPBE bands of a bulk crystal, in VASP (8 atoms): 421 s on 32 vCPUs (AMD EPYC).", "PBEsol relaxation of a film, in VASP, 2 runs (12 atoms): 182 to 544 s each on 16 vCPUs (Intel Xeon).", "r²SCAN relaxation of a film, in VASP (12 atoms): 701 s on 16 vCPUs (AMD EPYC).", "r²SCAN single point of a film, in VASP, 5 runs (12 atoms): 368 to 1,291 s each on 16 vCPUs (AMD EPYC, Intel Xeon).", "r²SCAN bands of a film, in VASP, 2 runs (12 atoms): 4,848 to 15,839 s each on 16 vCPUs (AMD EPYC, Intel Xeon).", "r²SCAN single point of a bulk crystal, in VASP (8 atoms): 356 s on 16 vCPUs (Intel Xeon).", "PBEsol bands of a film, in VASP, 2 runs (12 atoms): 2,452 to 3,102 s each on 16 vCPUs (AMD EPYC, Intel Xeon).", "PBEsol single point of a bulk crystal, in VASP (8 atoms): 287 s on 16 vCPUs (Intel Xeon).", "RPBE bands of a film, in VASP, 2 runs (12 atoms): 2,523 to 2,639 s each on 16 vCPUs (AMD EPYC, Intel Xeon).", "RPBE single point of a bulk crystal, in VASP (8 atoms): 151 s on 16 vCPUs (AMD EPYC).", "r²SCAN relaxation and then bands of a film, in VASP (12 atoms): 18,487 s on 16 vCPUs (Intel Xeon)."]}